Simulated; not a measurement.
{"series": "Core levels after adsorption of GeH4 on bare silicides and aluminides", "what_changes": "the compound", "about": "These values are gathered from the members' own records, and the series may have further members that aren't given here. A pair of members is compared in the methods that have both. The methods disagree on it if two put it in opposite orders, each by more than any stated margin, and it's otherwise too close to tell if one is within that margin. Signs are counted likewise. A percentage is null where the mean size is within the margin. Agreement between methods doesn't show that they're right.", "quantities": [{"quantity": "Ge 3d5/2 binding energy from the Fermi level, in eV", "methods_and_checks": ["Plane-wave PAW DFT in VASP 6.6.1, as the difference of total energies with and without a core hole, corrected on a surface for the hole's periodic images. Each functional takes the same structure, which r²SCAN+rVV10 in our DFT code relaxed, mostly from a learned potential's proposal. Each element's binding energies are tied to one measured line, so the functionals' agreement on their size shows little, and it's their changes between members that test them. The runs have a frozen core, and on our test molecules r²SCAN's 2p shifts of Al, Si, P and S were on average 6 to 7% larger than all-electron PySCF's, by up to 0.6 eV, and some metals' were off by as large a share or more. A small shift whose initial- and final-state parts nearly cancel can be off by a larger one. A member with unlike atoms of an element gives the sort that its note names. Unless the quantity names an element, that atom can be of another element from one member to the next, as the one that binds comes first. Outside metals each face has its own zero, its vacuum level, so a change of binding energy between faces includes that of their potentials, and spectra wouldn't show it as it stands. Members can differ in their site and coverage, and their own records have the known errors."], "members": [{"member": "bare C54-TiSi₂(001)", "note": "3d5/2 of Ge in GeH4, bonded to 4 H, and to 2 Si and 2 Ti of the surface; its own record has a doubt; its sort is unchecked against measurements", "r²SCAN": 29.89, "RPBE": 29.93, "PBEsol": 29.91}, {"member": "bare NiSi(010), in the setting Pnma, whose b is the shortest axis", "note": "3d5/2 of Ge in GeH4, bonded to 4 H, and to 2 Ni of the surface; its own record has a doubt; its sort is unchecked against measurements", "r²SCAN": 29.87, "RPBE": 29.94, "PBEsol": 29.9}], "agreement": {"margin": 0.1, "all methods": {"on_each_member's_sign": {"agree": 2, "disagree": 0}, "on_each_pair's_order": {"agree": 0, "disagree": 0, "too_close_to_tell": 1}}, "RPBE against r²SCAN": {"on_each_member's_sign": {"agree": 2, "disagree": 0}, "on_each_pair's_order": {"agree": 0, "disagree": 0, "too_close_to_tell": 1}, "mean_difference": 0.055, "mean_absolute_difference_as_percent_of_the_mean_size": 0.2, "mean_absolute_difference_in_changes_between_members_as_percent_of_their_mean_size": null}, "PBEsol against r²SCAN": {"on_each_member's_sign": {"agree": 2, "disagree": 0}, "on_each_pair's_order": {"agree": 0, "disagree": 0, "too_close_to_tell": 1}, "mean_difference": 0.025, "mean_absolute_difference_as_percent_of_the_mean_size": 0.1, "mean_absolute_difference_in_changes_between_members_as_percent_of_their_mean_size": null}}}, {"quantity": "shift from free GeH4's Ge bonded to 4 H, in eV", "methods_and_checks": ["Plane-wave PAW DFT in VASP 6.6.1, as the difference of total energies with and without a core hole, corrected on a surface for the hole's periodic images. Each functional takes the same structure, which r²SCAN+rVV10 in our DFT code relaxed, mostly from a learned potential's proposal. Each element's binding energies are tied to one measured line, so the functionals' agreement on their size shows little, and it's their changes between members that test them. The runs have a frozen core, and on our test molecules r²SCAN's 2p shifts of Al, Si, P and S were on average 6 to 7% larger than all-electron PySCF's, by up to 0.6 eV, and some metals' were off by as large a share or more. A small shift whose initial- and final-state parts nearly cancel can be off by a larger one. A member with unlike atoms of an element gives the sort that its note names. Unless the quantity names an element, that atom can be of another element from one member to the next, as the one that binds comes first. Outside metals each face has its own zero, its vacuum level, so a change of binding energy between faces includes that of their potentials, and spectra wouldn't show it as it stands. Members can differ in their site and coverage, and their own records have the known errors."], "members": [{"member": "bare C54-TiSi₂(001)", "note": "3d5/2 of Ge in GeH4, bonded to 4 H, and to 2 Si and 2 Ti of the surface; counted from free GeH4's Ge bonded to 4 H; its own record has a doubt; its sort is unchecked against measurements", "r²SCAN": -3.2, "RPBE": -3.26, "PBEsol": -3.1}, {"member": "bare NiSi(010), in the setting Pnma, whose b is the shortest axis", "note": "3d5/2 of Ge in GeH4, bonded to 4 H, and to 2 Ni of the surface; counted from free GeH4's Ge bonded to 4 H; its own record has a doubt; its sort is unchecked against measurements", "r²SCAN": -2.26, "RPBE": -2.37, "PBEsol": -2.22}], "agreement": {"margin": 0.1, "all methods": {"on_each_member's_sign": {"agree": 2, "disagree": 0}, "on_each_pair's_order": {"agree": 1, "disagree": 0}}, "RPBE against r²SCAN": {"on_each_member's_sign": {"agree": 2, "disagree": 0}, "on_each_pair's_order": {"agree": 1, "disagree": 0}, "mean_difference": -0.085, "mean_absolute_difference_as_percent_of_the_mean_size": 3.1, "mean_absolute_difference_in_changes_between_members_as_percent_of_their_mean_size": 5.3}, "PBEsol against r²SCAN": {"on_each_member's_sign": {"agree": 2, "disagree": 0}, "on_each_pair's_order": {"agree": 1, "disagree": 0}, "mean_difference": 0.07, "mean_absolute_difference_as_percent_of_the_mean_size": 2.6, "mean_absolute_difference_in_changes_between_members_as_percent_of_their_mean_size": 6.4}}}, {"quantity": "shift from the substrate's own line, of a surface atom that the species has changed, in eV", "methods_and_checks": ["Plane-wave PAW DFT in VASP 6.6.1, as the difference of total energies with and without a core hole, corrected on a surface for the hole's periodic images. Each functional takes the same structure, which r²SCAN+rVV10 in our DFT code relaxed, mostly from a learned potential's proposal. Each element's binding energies are tied to one measured line, so the functionals' agreement on their size shows little, and it's their changes between members that test them. The runs have a frozen core, and on our test molecules r²SCAN's 2p shifts of Al, Si, P and S were on average 6 to 7% larger than all-electron PySCF's, by up to 0.6 eV, and some metals' were off by as large a share or more. A small shift whose initial- and final-state parts nearly cancel can be off by a larger one. A member with unlike atoms of an element gives the sort that its note names. Unless the quantity names an element, that atom can be of another element from one member to the next, as the one that binds comes first. Outside metals each face has its own zero, its vacuum level, so a change of binding energy between faces includes that of their potentials, and spectra wouldn't show it as it stands. Members can differ in their site and coverage, and their own records have the known errors."], "members": [{"member": "bare C54-TiSi₂(001)", "note": "2p3/2 of surface Ti bonded to H and 8 Si, and to Ge of the species; its own record has a doubt; its sort is unchecked against measurements", "r²SCAN": 0.62, "RPBE": 0.57, "PBEsol": 0.55}, {"member": "bare NiSi(010), in the setting Pnma, whose b is the shortest axis", "note": "2p3/2 of surface Ni bonded to H and 4 Si, and to Ge of the species; its own record has a doubt; its sort is unchecked against measurements", "r²SCAN": -0.22, "RPBE": -0.22, "PBEsol": -0.22}], "agreement": {"margin": 0.1, "all methods": {"on_each_member's_sign": {"agree": 2, "disagree": 0}, "on_each_pair's_order": {"agree": 1, "disagree": 0}}, "RPBE against r²SCAN": {"on_each_member's_sign": {"agree": 2, "disagree": 0}, "on_each_pair's_order": {"agree": 1, "disagree": 0}, "mean_difference": -0.025, "mean_absolute_difference_as_percent_of_the_mean_size": 6.0, "mean_absolute_difference_in_changes_between_members_as_percent_of_their_mean_size": 6.0}, "PBEsol against r²SCAN": {"on_each_member's_sign": {"agree": 2, "disagree": 0}, "on_each_pair's_order": {"agree": 1, "disagree": 0}, "mean_difference": -0.035, "mean_absolute_difference_as_percent_of_the_mean_size": 8.3, "mean_absolute_difference_in_changes_between_members_as_percent_of_their_mean_size": 8.3}}}]}